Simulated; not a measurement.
{"formula": "Ba3CoON2", "space_group": "P4/mmm", "property": "Bader charges", "method": {"name": "r²SCAN, with Bader's analysis of the density", "program": "our DFT code", "known_error": "In our tests on over 100 crystals, our DFT code's and VASP's mean charges of an element differed by 0.01 e in the median, and by about 0.3 e at most, in perchlorates, where our DFT code's match a calculation with all the electrons."}, "notes": ["Sites are numbered by element in the order of the structure's list, and are given only where an element's atoms differ by 0.05 e or more.", "A Bader charge is not an oxidation state: in a salt it's usually smaller, and in an alloy it also counts how the atoms share the space.", "Our own script averages the atoms' charges, and gives any maximum of the density on a bond between two like atoms of a non-metal or metalloid to those atoms.", "The remaining notes are on the crystal's structure and ground state.", "r²SCAN can choose the wrong magnetic order, or give one to a crystal that really has none."], "caution": "The crystal's structure or ground state is in some doubt; see the notes after the results.", "structure": {"cell": {"a": 4.061, "c": 9.248}, "sites": [["Ba", "1a", 0, 0, 0], ["Ba", "2h", 0.5, 0.5, 0.2886], ["Co", "1b", 0, 0, 0.5], ["O", "1c", 0.5, 0.5, 0], ["N", "2g", 0, 0, 0.3087]], "relaxed_in": "r²SCAN", "starting_structure": "a calculated one, made by putting other elements into a structure from the Materials Project or the Crystallography Open Database and relaxing it with the learned potential PET-OMat"}, "values": {"mean_charges_e": {"Ba": 1.41, "Co": 0.43, "O": -1.48, "N": -1.59}, "charges_of_unlike_sites_e": {"Ba1": 1.46, "Ba2": 1.38}, "mean_basin_volumes_Å3": {"Ba": 25.9, "Co": 20.2, "O": 18.3, "N": 18.1}}, "ground_state": {"method": "r²SCAN", "program": "our DFT code", "energy_above_hull_meV_per_atom": 24, "magnetic_order": "antiferromagnetic"}, "notes_on_the_results": {"notes": ["The remaining notes are on the crystal's structure and ground state.", "A non-collinear magnetic order, of which none was calculated, is likely to be lower.", "In its magnetic order, a distortion shifts atoms by up to 0.02 Å, which is averaged out in the structure that is given.", "Without a U, the gap in r²SCAN of a compound with moments on an open d shell can be several times too narrow."]}, "run_times": {"this_property": ["Our DFT code, r²SCAN single point with Bader charges (28 atoms, 64 k-points, spin-polarised): 34 s on 16 vCPUs (AMD EPYC)."]}}